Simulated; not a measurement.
{"material": "amorphous C₅₇Si₂₂H₂₁ at 2.175 g/cm³", "family": "covalent amorphous films", "design": {"base": "C", "second": "H", "second_percent": 21, "third": "Si", "third_percent": 22, "fourth": null, "fourth_percent": 0, "packing": 84}, "nominal_atomic_percent": {"C": 57.0, "H": 21.0, "Si": 22.0}, "method": "One cell of this glass, which learned potentials quenched from the melt and DFT then relaxed. One cell's values scatter about the glass's. Springs hindered gas molecules from forming while it was hot, and where there is Si they also hinder any O from bonding to C or H. The density is an input. So fast a quench leaves far more dangling bonds than a real film has, and the composition may really crystallise or unmix. VASP then calculated the cells in r²SCAN+rVV10 at one k-point, without spin. A learned potential proposes how the ions follow a strain or a field, and directions in which it slides are pinned. That can leave one cell's modulus a fifth too high. The moduli are Voigt's averages, an upper bound. Neighbours are counted within 0.4 Å of the sum of their covalent radii but not across four-membered rings, and their means are over the atoms other than hydrogen. The mean bond length averages each kind of bond's median, and leaves out bonds to hydrogen. The formation energy is from the elements' crystals and molecules, with no correction. The electrons' responses are plain r²SCAN's. The spectrum is of independent electrons on a finer mesh, with the empty bands raised by HSE06's shift. The index is at 633 nm, from ε∞ in a finite field, with that spectrum's dispersion.", "check_against_measurements": {"summary": "Against measurements on deposited films, at their measured densities, this method's mean error, and its root-mean-square error in a change, were: Young's modulus 15% high and 31% (9 cases, and 4 with no value); index 31% high and 76% (10 cases, and 7 with no value); dielectric constant κ 4% low and 23% (13 cases, and 1 with no value). Over amorphous materials of all sorts, they were 1% high and 2% for 50 bond lengths, and 1% high and 13% for 53 coordination numbers. The index did no better than predicting no change. No formation energy or thermal conductivity was compared.", "properties": {"Young's modulus": {"bar": "missed, with an error in a change of 31%, against a bar of 22% and 143% for predicting no change", "least_change_taken_as_resolved": "37%"}, "dielectric constant κ": {"bar": "missed, with an error in a change of 23%, against a bar of 15% and 40% for predicting no change", "least_change_taken_as_resolved": "27%"}, "mean bond length": {"bar": "missed, with an error in a change of 2.7% among films, against a bar of 2% and 22% for predicting no change", "least_change_taken_as_resolved": "4%"}, "mean coordination number": {"bar": "missed, with an error in a change of 13% (15% among films), against a bar of 10% and 69% for predicting no change", "least_change_taken_as_resolved": "17%"}}, "failed": {"refractive index": "an error in a change of 76%, against a bar of 3.5% and 18% for predicting no change"}}, "atoms_in_the_cell": {"C": 65, "H": 24, "Si": 25}, "density_g_per_cm3": 2.175, "youngs_modulus_gpa": 142.036, "mean_coordination": 3.578, "mean_bond_length_angstrom": 1.732, "formation_energy_ev_per_atom": 0.329, "pressure_gpa": 2.987, "bulk_modulus_gpa": 102.51, "shear_modulus_gpa": 55.96, "failures": [], "structure_from_the_learned_potential": {"cubic_cell_side_angstrom": 10.479, "positions_angstrom": {"C": [[7.581, 8.954, 4.384], [6.258, 2.165, 9.144], [6.788, 9.106, 8.121], [5.489, 9.935, 6.072], [5.788, 2.242, 2.968], [2.341, 2.928, 8.119], [5.022, 6.208, 1.666], [0.339, 8.311, 6.906], [5.43, 4.146, 10.337], [1.437, 7.463, 3.748], [6.303, 7.025, 6.978], [1.686, 3.632, 1.431], [5.711, 0.775, 3.225], [0.917, 4.504, 2.279], [9.181, 3.635, 0.424], [6.604, 0.49, 6.668], [9.306, 7.306, 0.012], [8.341, 3.327, 9.812], [4.799, 6.472, 0.312], [3.068, 0.458, 9.42], [7.207, 1.652, 0.959], [9.728, 0.994, 3.934], [7.615, 10.243, 7.698], [9.166, 6.249, 7.638], [2.378, 6.858, 2.994], [9.497, 8.616, 7.328], [8.653, 1.064, 3.068], [2.261, 2.804, 9.621], [5.826, 3.907, 1.189], [7.244, 7.847, 7.755], [5.027, 7.235, 4.55], [1.139, 9.36, 6.396], [10.458, 7.259, 3.525], [7.535, 2.049, 9.912], [10.111, 6.71, 2.196], [6.586, 5.568, 6.416], [7.404, 1.26, 5.629], [4.865, 5.357, 9.901], [0.634, 0.715, 3.554], [2.31, 2.458, 2.009], [0.88, 0.226, 6.864], [5.49, 4.924, 2.119], [9.311, 5.955, 10.152], [10.4, 5.389, 1.752], [9.59, 7.643, 1.309], [5.495, 4.568, 3.495], [1.774, 3.785, 0.003], [2.717, 1.582, 10.203], [3.252, 1.589, 5.274], [8.619, 7.573, 7.617], [5.419, 3.242, 3.908], [3.846, 0.438, 8.169], [2.742, 1.488, 1.142], [5.346, 3.149, 9.334], [9.945, 0.551, 7.234], [8.934, 5.465, 8.887], [4.29, 5.387, 8.6], [8.356, 4.22, 8.707], [3.257, 9.636, 3.825], [8.998, 9.911, 7.233], [6.255, 2.647, 1.69], [3.748, 8.976, 2.54], [8.506, 1.676, 1.768], [9.675, 4.968, 0.598], [9.374, 2.665, 1.444]], "H": [[7.494, 6.176, 3.977], [0.703, 0.429, 2.502], [0.47, 6.056, 5.612], [6.968, 2.234, 5.392], [2.928, 8.938, 1.832], [1.44, 8.824, 8.844], [7.682, 8.382, 3.461], [10.053, 6.631, 4.325], [3.144, 0.573, 1.545], [5.86, 4.894, 6.88], [6.785, 9.342, 1.388], [9.959, 8.219, 3.647], [2.569, 10.393, 3.459], [8.542, 8.876, 4.894], [9.406, 10.443, 9.862], [10.172, 2.819, 2.143], [9.467, 8.67, 1.641], [1.506, 9.443, 0.654], [1.421, 4.71, 10.041], [4.526, 9.567, 2.081], [2.057, 6.294, 2.124], [5.005, 0.214, 0.463], [0.89, 10.322, 4.155], [8.974, 8.052, 9.79]], "Si": [[4.471, 0.245, 4.655], [4.108, 3.688, 7.979], [4.356, 3.071, 5.5], [2.334, 9.292, 9.917], [7.317, 0.305, 4.036], [8.696, 0.805, 8.88], [5.424, 1.46, 7.736], [1.964, 2.068, 3.855], [3.567, 6.943, 5.7], [4.525, 6.944, 7.732], [1.375, 4.225, 7.134], [2.821, 4.814, 5.415], [9.95, 3.701, 5.752], [9.271, 1.496, 5.707], [4.329, 8.091, 9.916], [8.221, 4.798, 6.904], [6.112, 0.182, 1.423], [4.203, 7.261, 2.932], [0.456, 6.42, 7.05], [1.05, 4.132, 4.098], [2.2, 8.608, 5.027], [2.455, 1.267, 7.039], [6.201, 5.817, 4.605], [4.923, 9.365, 7.852], [6.154, 8.34, 5.442]]}}, "structure_relaxed_by_dft": {"cubic_cell_side_angstrom": 10.479, "positions_angstrom": {"C": [[7.596, 8.982, 4.385], [6.279, 2.177, 9.145], [6.743, 9.069, 8.149], [5.479, 9.933, 6.072], [5.799, 2.259, 2.95], [2.369, 2.936, 8.111], [5.075, 6.235, 1.669], [0.348, 8.309, 6.897], [5.466, 4.187, 10.337], [1.448, 7.486, 3.709], [6.307, 6.991, 6.957], [1.727, 3.647, 1.439], [5.719, 0.788, 3.225], [0.93, 4.486, 2.269], [9.22, 3.623, 0.396], [6.582, 0.483, 6.705], [9.247, 7.319, 0.007], [8.37, 3.323, 9.805], [4.838, 6.497, 0.317], [3.036, 0.424, 9.447], [7.237, 1.656, 0.957], [9.722, 0.999, 3.969], [7.583, 10.202, 7.742], [9.151, 6.248, 7.624], [2.385, 6.877, 2.946], [9.487, 8.616, 7.345], [8.651, 1.12, 3.106], [2.275, 2.803, 9.622], [5.832, 3.922, 1.183], [7.221, 7.822, 7.751], [5.046, 7.248, 4.523], [1.147, 9.381, 6.434], [10.471, 7.273, 3.494], [7.558, 2.048, 9.916], [10.13, 6.716, 2.164], [6.584, 5.555, 6.395], [7.39, 1.272, 5.681], [4.904, 5.393, 9.905], [0.627, 0.694, 3.591], [2.32, 2.444, 2.014], [0.88, 0.251, 6.867], [5.503, 4.941, 2.122], [9.27, 5.963, 10.148], [10.419, 5.404, 1.722], [9.547, 7.651, 1.296], [5.519, 4.584, 3.492], [1.819, 3.792, 10.476], [2.656, 1.543, 10.2], [3.264, 1.6, 5.262], [8.599, 7.582, 7.61], [5.432, 3.255, 3.898], [3.803, 0.417, 8.169], [2.638, 1.436, 1.145], [5.399, 3.181, 9.336], [9.904, 0.578, 7.294], [8.914, 5.471, 8.881], [4.293, 5.426, 8.606], [8.392, 4.203, 8.678], [3.272, 9.637, 3.809], [8.981, 9.904, 7.308], [6.281, 2.666, 1.678], [3.783, 9.005, 2.517], [8.532, 1.683, 1.775], [9.683, 4.972, 0.577], [9.425, 2.636, 1.419]], "H": [[7.542, 6.177, 3.959], [0.688, 0.369, 2.546], [0.459, 5.998, 5.608], [6.96, 2.261, 5.478], [2.982, 8.985, 1.784], [1.341, 8.81, 8.88], [7.69, 8.421, 3.448], [10.063, 6.637, 4.292], [2.962, 0.485, 1.543], [5.847, 4.858, 6.83], [6.783, 9.336, 1.386], [9.956, 8.231, 3.608], [2.569, 10.391, 3.463], [8.559, 8.901, 4.899], [9.343, 10.304, 9.937], [10.252, 2.761, 2.089], [9.412, 8.671, 1.648], [1.519, 9.329, 0.696], [1.46, 4.722, 10.039], [4.57, 9.622, 2.107], [2.061, 6.311, 2.076], [4.996, 0.257, 0.463], [0.883, 10.327, 4.235], [8.905, 8.064, 9.786]], "Si": [[4.475, 0.252, 4.65], [4.111, 3.716, 7.998], [4.373, 3.08, 5.481], [2.312, 9.223, 9.923], [7.31, 0.349, 4.071], [8.717, 0.744, 8.956], [5.39, 1.475, 7.764], [1.968, 2.041, 3.864], [3.586, 6.926, 5.651], [4.521, 6.934, 7.675], [1.384, 4.264, 7.175], [2.801, 4.807, 5.402], [9.981, 3.685, 5.76], [9.261, 1.5, 5.747], [4.353, 8.116, 9.943], [8.227, 4.79, 6.882], [6.118, 0.191, 1.417], [4.211, 7.28, 2.904], [0.441, 6.434, 7.024], [1.048, 4.109, 4.086], [2.203, 8.609, 5.016], [2.441, 1.275, 7.008], [6.228, 5.84, 4.584], [4.893, 9.356, 7.871], [6.168, 8.357, 5.423]]}}, "run_times": ["melt and quenches on learned NEPs in LAMMPS, and an anneal on PET-MAD-S 1.6, 6 runs (114 to 116 atoms): 4,439 to 6,419 s each on 4 vCPUs (AMD EPYC).", "r²SCAN+rVV10 relaxation in VASP, 4 runs (114 to 116 atoms): 409 to 644 s each on 16 vCPUs (AMD EPYC).", "r²SCAN response to a field in VASP, with no result, 2 runs: 63 to 69 s each on 16 vCPUs (AMD EPYC, Intel Xeon).", "r²SCAN+rVV10 elastic constants in VASP, 4 runs (114 to 116 atoms): 764 to 1,015 s each on 16 vCPUs (AMD EPYC).", "HSE06 levels in VASP, 3 runs (114 to 116 atoms): 66 to 98 s each on 16 vCPUs (AMD EPYC).", "r²SCAN optical spectrum in VASP, 3 runs (114 to 116 atoms): 264 to 473 s each on 16 vCPUs (AMD EPYC).", "r²SCAN response to a field in VASP (114 atoms): 1,080 s on 16 vCPUs (AMD EPYC).", "r²SCAN+rVV10 force constants in VASP (114 atoms): 611 s on 16 vCPUs (AMD EPYC)."]}